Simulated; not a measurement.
{"title": "Selective deposition: binding and first reactions of PCl₃ [phosphorus trichloride] on bare Si(100), with buckled dimers (p(2×2))", "notation": "A star marks what is bound to the surface.", "series": [{"series": "Selective deposition: PCl₃ [phosphorus trichloride] on each surface", "what_changes": "the surface"}, {"series": "Selective deposition: each precursor on bare Si(100), with buckled dimers (p(2×2))", "what_changes": "the precursor"}], "method": {"slab": "The slab was cut from the bulk crystal, with 7 atomic layers and an H-capped back. The lowest 2 layers and their H are held. For this record DFT relaxed all but the 32 held atoms of the slab's 72 (Si₅₆H₁₆), in a periodic cell of 10.87 by 10.87 Å at 90° (1.18 nm²) that is 27.5 Å high.", "dft": "Plane-wave PAW DFT, with a cutoff of 510 eV (around which the plane waves fade out), a 2×2 mesh of k-points shifted from Γ by 0.5 and 0.5 of a step, Gaussian smearing of 0.01 eV and a dipole correction. Each gas is one molecule in a box, at the same cutoff. Structures were converged on r²SCAN+rVV10's own forces, to 0.03 eV/Å unless a doubt says otherwise, by our optimiser, in which a learned potential only chooses the next point. Each energy is then a single point with a search for lower electronic states, magnetic ones included. The values in HSE06-D3(BJ), optB88-vdW and rev-vdW-DF2 are such single points on r²SCAN+rVV10's structures, and not those methods' own minima or saddles. ωB97M-V was run only where r²SCAN+rVV10 gives the slab a gap of over 1.2 eV in all the states concerned.", "search_for_poses": "Poses of the whole molecule were proposed by the learned potential PET-MAD-S 1.6.0 and another learned potential, from 208 starts and by brief heating. DFT relaxed 7 of the lowest. The bound state is the lowest that stayed whole, of those and of the reactions' own starts, and a lower one may exist.", "search_for_reactions": "The sorts of reaction were chosen by rule, from the molecule's groups and the face's sites. Each was searched with the potential PET-MAD (PET-MAD-S 1.6, learned from r²SCAN without spin), with D3(BJ) added, from many docked starts at a few sites of each kind and from the lowest poses, by climbing from half-made bonds and by driving them. A second search with a learned potential proposed further paths. DFT followed the likeliest paths of the likeliest sorts, going by their tops and by how firmly their products are held. A product is its own path's, where one was joined, and a lower one may lie at another site. No barrier was searched for between the gas, the bound state and a path's own start. A lower path, or another reaction altogether, may exist.", "warnings": "The optimiser's points go through the program's interface for dynamics, which can warn of a trajectory's energy whenever the search jumps to an unrelated structure. A real change of electronic state at a given structure shows against its single point, and is then listed as a doubt.", "states": "All of these are r²SCAN+rVV10's, unless a key names another method. An atom's number is its place in the cell, and a bonded neighbour is any atom within about 1.3 times the sum of the covalent radii, which at a saddle can be a mere contact. Energies count from the surface before the step, with any arriving gas far away. An imaginary wavenumber is from DFT's curvature along a direction that the optimiser's model gave, so its size is a lower limit. Bader's charges are left out where their basins were doubtful, and on a slab with covalent bonds between like atoms, where their signs can mislead. Löwdin's are on another scale, and are too positive by the electrons that their orbitals miss, as their mean shows. A slab's gap and edges are those of the whole thin slab at its k-points, surface states and underside included, so they aren't the material's own. Those points omit Γ, so they can overstate even the slab's gap, and serve only to compare states. Where a molecule has no bound empty level, its LUMO is a state of its box. The dipole is the whole cell's, and is positive where its positive end is on top. Positions are those of the molecule and the atoms that hold it, with the vacuum along +z."}, "known_errors": ["This method's transition states missed our check against measurements: r²SCAN+rVV10 put 18 of 19, mostly of small molecules on silicon and metals, lower against the gas than experiments do, and was off by 0.38 eV on average (76% of their mean size, or 3.7 decades in a rate at 250 °C), and rev-vdW-DF2 by 0.30 eV (59%). A second check judged r²SCAN+rVV10's mean errors by pass marks that we fixed beforehand. Its measurements are mostly of small molecules, and its desorptions mostly of weakly bound ones, near 200 K. The 55 free-energy barriers to desorption from metals were 22% off, mostly too high, which passes, but is no better than guessing one value for all (rev-vdW-DF2 was 30% off, mostly too low, and misses). Without Au and Ag r²SCAN+rVV10's error is 32%, which would miss. The 31 on bare oxides and graphite were 18% off, which passes (rev-vdW-DF2 was 29% off, and misses). The 20 prefactors of desorption were 1.5 decades off, mostly too high, which only just passes, but is no better than guessing one value for all. The 16 free-energy barriers to a first reaction on metals were 26% off, mostly too low, which misses (rev-vdW-DF2 was 26% off, mostly too low, and misses). The 14 free-energy barriers to a layer's decomposition on metals were 51% off, mostly too high, which misses, and is no better than guessing one value for all (rev-vdW-DF2 was 50% off, and misses). The worst was four times too high, in a perfect layer that left its fragments no free site, and 3 more layers gave no value. The 10 chances that a precursor reacts at a collision were 4.2 decades off, too high in 8, which misses, and is no better than guessing one value for all (rev-vdW-DF2 was 4.0 decades off, too high in 8, and misses). About half of those references are our estimates from the dose that saturates a face, whereas the calculation is for its best site. The 12 chances that H₂ or CH₄ reacts at a collision with a metal were 1.6 decades off, too high in 12, which passes (rev-vdW-DF2 was 1.0 decades off, too high in 10, and passes). The 43 full layers' densities were 27% off, which misses. On metals the outcome was right for 42 of 43 molecules that react on heating, and 18 of 27 that leave whole, which misses. Another 5 of its slowest cases hadn't ended. No rate was checked for a precursor of Mo, Ru or Hf, on a native oxide, or for any precursor on a layer.", "In r²SCAN+rVV10, 39 bound states moved by 0.02 eV on average (1% of the binding), and by 0.2 eV at most. The tops of 34 fastest reactions moved by 0.11 eV (11% of the barrier): four were lower by 0.1 to 0.5 eV, and three were higher, the worst by 0.8 and 1.2 eV. Once a slower reaction's top fell by 0.5 eV, which made it the fastest. Both searches share their potentials and their rules for sites, so they can miss the same path.", "Outside the rates, energies are electronic ones, extrapolated to no smearing, with no zero-point, thermal or entropy terms and no spin–orbit coupling. They hold for this slab and coverage, and the slab's size wasn't varied for this case.", "The face is one ideal slab, without steps, defects or impurities other than any that its description names, and it carries one such molecule in each cell.", "These are calculated steps on ideal slabs, and no forecast of whether or where a film grows, even where the methods agree. A rule that we built on such steps called 22 of 50 published cases of selective deposition rightly (44%), where always saying “no selectivity” gets 25."], "doubts": ["The p(2×2) buckling stands in for the real face's closely related c(4×2)."], "binding": {"value": {"quantity": "adsorption energy, which is negative where it binds. With its sign turned it's the barrier to desorption, if none lies in the way of adsorption", "eV": {"r²SCAN+rVV10": -1.09, "HSE06-D3(BJ)": -1.28, "optB88-vdW": -0.97, "rev-vdW-DF2": -0.92}, "agreement": "The slab's 4 methods with dispersion agree on the sign, and span 0.36 eV, or 33% of r²SCAN+rVV10's value."}, "relaxed_poses_above_the_lowest_in_r²SCAN+rVV10_eV": "0.00 (it reacted), 0.68 (it reacted), 0.68 (it reacted), 0.96 (it reacted), 2.82, 2.82, 3.39. These are the relaxations' own energies, before any search for a lower magnetic state.", "held_by": "1 bond between its P and the face's Si", "shortest_distances_Å": {"its P to the face's Si": 2.3}, "states": {"the surface alone": {"bonded_neighbours_Å": {"Si50": "Si53 2.34, Si42 2.38, Si41 2.38", "Si51": "Si46 2.33, Si43 2.33, Si56 2.34"}, "loewdin_charges_e": {"Si50": -0.12, "Si51": 0.24, "mean of all atoms": 0.04}, "gap_eV": {"r²SCAN+rVV10": 0.45, "HSE06-D3(BJ)": 0.81}, "band_edges_from_the_vacuum_eV": {"r²SCAN+rVV10": {"highest_filled": -5.35, "lowest_empty": -4.9}, "HSE06-D3(BJ)": {"highest_filled": -5.51, "lowest_empty": -4.7}}, "dipole_e_Å": -0.23}, "the free molecule": {"bonded_neighbours_Å": {"P73": "Cl75 2.06, Cl76 2.06, Cl74 2.06", "Cl74": "P73 2.06"}, "loewdin_charges_e": {"P73": 0.76, "Cl74": -0.16, "mean of all atoms": 0.07}, "homo_lumo_gap_eV": {"r²SCAN+rVV10": 5.21, "HSE06-D3(BJ)": 6.04}}, "the bound molecule": {"bonded_neighbours_Å": {"Si50": "Si53 2.33, Si41 2.38, Si42 2.38", "Si51": "P73 2.30, Si43 2.38, Si46 2.38, Si56 2.40", "P73": "Cl75 2.01, Cl76 2.02, Cl74 2.03, Si51 2.30", "Cl74": "P73 2.03"}, "loewdin_charges_e": {"Si50": -0.16, "Si51": 0.1, "P73": 0.96, "Cl74": -0.09, "mean of all atoms": 0.04}, "gap_eV": {"r²SCAN+rVV10": 0.54, "HSE06-D3(BJ)": 0.9}, "dipole_e_Å": 0.13}}, "vibrations": {"method": "r²SCAN+rVV10, harmonic, with imaginary wavenumbers written as negative", "moving_atoms": "Cl3PSi", "zero_point_energy_less_the_reactants_eV": 0.03, "wavenumbers_per_cm": [529, 524, 498, 353, 337, 318, 223, 192, 186, 110, 91, 80, 54, 33, 24]}, "positions_Å": "Si41 4.23 6.79 13.76; Si42 6.80 9.36 13.76; Si43 4.05 12.38 13.76; Si46 1.20 9.54 13.76; Si50 5.94 7.65 15.18; Si51 2.04 11.55 14.72; Si53 7.50 6.09 14.46; Si56 0.38 13.21 15.26; P73 2.60 10.99 16.87; Cl74 4.03 9.55 16.91; Cl75 1.09 10.26 17.99; Cl76 3.34 12.49 17.99"}, "notes_on_the_binding": ["HSE06-D3(BJ)'s values are less sure, since the program warned of the surface alone and the bound molecule (dispersion reference change)."], "reactions": [{"sort": "scission of its P–Cl bond", "equation": "PCl₃ → PCl₂* + Cl*", "reacting_bonds": {"where_the_path's_search_began": "with the molecule's P brought to a Si atom bonded to three Si, and its Cl to a Si atom bonded to three Si, across the bond between those", "bonds_to_form": ["P73–Si50", "Cl74–Si53"], "bonds_to_break": ["P73–Cl74"], "bonds_free_to_break_or_stay": ["Si50–Si53"]}, "outcome": "No barrier was found along this path. DFT followed it downhill to the reacted state. It starts 0.10 eV below the reactants apart, with the gas's nearest atom 3.9 Å from one of the surface's.", "values": [{"quantity": "reaction energy with all the products on the surface, from the reactants apart", "eV": {"r²SCAN+rVV10": -3.23, "HSE06-D3(BJ)": -3.4, "optB88-vdW": -3.13, "rev-vdW-DF2": -2.98}, "agreement": "The slab's 4 methods with dispersion agree on the sign, and span 0.42 eV, or 13% of r²SCAN+rVV10's value."}], "notes": ["HSE06-D3(BJ)'s values are less sure, since the program warned of the surface before the step and the path's end (dispersion reference change)."], "states": [{"state": "the path's start", "is": "no minimum, but the point from which DFT's free relaxation began, as the potential's search placed it", "energy_eV": -0.1, "lengths_Å": {"P73–Si50": 3.91, "Cl74–Si53": 4.59, "P73–Cl74": 2.06, "Si50–Si53": 2.33}}, {"state": "the path's end", "is": "a minimum", "energy_eV": -3.23, "lengths_Å": {"P73–Si50": 2.3, "Cl74–Si53": 2.08, "P73–Cl74": 3.86, "Si50–Si53": 2.41}, "bonded_neighbours_Å": {"Si50": "P73 2.30, Si42 2.35, Si41 2.35, Si53 2.41", "Si53": "Cl74 2.08, Si45 2.36, Si44 2.36, Si50 2.41", "P73": "Cl75 2.07, Cl76 2.09, Si50 2.30", "Cl74": "Si53 2.08"}, "loewdin_charges_e": {"Si50": 0.12, "Si53": 0.37, "P73": 0.48, "Cl74": -0.23, "mean of all atoms": 0.04}, "gap_eV": {"r²SCAN+rVV10": 0.66, "HSE06-D3(BJ)": 1.02}, "dipole_e_Å": -0.32}], "positions_Å": {"the path's end": "Si41 4.16 6.74 13.72; Si42 6.86 9.44 13.68; Si44 6.67 4.10 13.75; Si45 9.50 6.93 13.75; Si50 6.02 7.61 14.88; Si53 7.71 5.90 14.89; P73 5.47 8.19 17.04; Cl74 8.17 5.43 16.87; Cl75 7.12 9.37 17.44; Cl76 4.03 9.62 16.54"}}, {"sort": "a reaction in which its P–Cl bond parts", "equation": "PCl₃ → PCl* + Cl* + Cl*", "reacting_bonds": {"where_the_product's_search_began": "as in a pose that reacted while it was relaxed", "bonds_to_form": ["Cl76–Si49", "P73–Si51", "Cl74–Si52", "Cl75–Si56"], "bonds_to_break": ["P73–Cl76"], "bonds_free_to_break_or_stay": ["P73–Cl75"]}, "outcome": "No path for this step was found, so the barrier is unknown. The search ended thus: “The path has a hump, at which no saddle was found.” The product is the lowest that a separate search with the potential found, relaxed by DFT.", "values": [{"quantity": "reaction energy with all the products on the surface, from the reactants apart", "eV": {"r²SCAN+rVV10": -3.91, "HSE06-D3(BJ)": -4.0, "optB88-vdW": -3.74, "rev-vdW-DF2": -3.54}, "agreement": "The slab's 4 methods with dispersion agree on the sign, and span 0.46 eV, or 12% of r²SCAN+rVV10's value."}], "notes": ["HSE06-D3(BJ)'s values are less sure, since the program warned of the surface before the step and the surface after the step (dispersion reference change)."], "states": [{"state": "the surface after the step", "is": "a minimum", "energy_eV": -3.91, "lengths_Å": {"Cl76–Si49": 2.07, "P73–Si51": 2.21, "Cl74–Si52": 2.28, "Cl75–Si56": 2.07, "P73–Cl76": 5.34, "P73–Cl75": 4.54}, "bonded_neighbours_Å": {"Si49": "Cl76 2.07, Si41 2.35, Si48 2.35, Si52 2.41", "Si51": "P73 2.21, Si43 2.35, Si46 2.38, Si56 2.43", "Si52": "Cl74 2.28, Si43 2.32, Si44 2.37, Si49 2.41", "Si56": "Cl75 2.07, Si47 2.36, Si48 2.36, Si51 2.43", "P73": "Si51 2.21, Cl74 2.26", "Cl74": "P73 2.26, Si52 2.28", "Cl75": "Si56 2.07", "Cl76": "Si49 2.07"}, "loewdin_charges_e": {"Si49": 0.39, "Si51": 0.14, "Si52": 0.24, "Si56": 0.35, "P73": -0.14, "Cl74": 0.01, "Cl75": -0.22, "Cl76": -0.22, "mean of all atoms": 0.04}, "gap_eV": {"r²SCAN+rVV10": 0.38, "HSE06-D3(BJ)": 0.79}, "band_edges_from_the_vacuum_eV": {"r²SCAN+rVV10": {"highest_filled": -5.33, "lowest_empty": -4.95}, "HSE06-D3(BJ)": {"highest_filled": -5.61, "lowest_empty": -4.82}}, "dipole_e_Å": -0.45}]}], "rates": {"about": "Rates are by transition-state theory, from each named method's energies on r²SCAN+rVV10's structures, with a value for each temperature. The spread is the range of the methods' logarithms. rev-vdW-DF2 and optB88-vdW are close kin, so their agreement shows little. Gases are ideal, with their translation, rigid rotation, symmetry number and spin. Calculated vibrations are r²SCAN+rVV10's harmonic ones, of the whole molecule and of the surface's light atoms that it engages. A small imaginary one counts as real, and any under 50 cm⁻¹ is raised to that. Estimated vibrations come from a rule of ours, which turns a gas's rigid motions into soft vibrations and is fitted to calculated ones, so their prefactors are only typical ones. On 919 calculated states, most of them outside that fit, it misses the free energy's thermal part by 12% on average (about 13-fold in a rate at 280 °C), and by far more with bulky ligands, so it's shifted to match a like calculated state where there is one. Every site is taken to cover 0.2 nm², to match the calculated one, to ignore its neighbours and to trap each molecule that strikes it while it's empty. Desorption follows from that by detailed balance. “At once” marks a constant over kT/h, about 10¹³ s⁻¹, where this theory fails and no spread is given. A reaction's rate is how fast an unreacted site is converted for good, if that were its only reaction. A product can fall back until its by-product leaves, or until a further step uses it up, which is assumed to take a second. Only the time that a site spends unreacted is counted, so a rate can exceed that step's. A reaction with no barrier, whose product lies below the bound molecule, is taken straight from the gas, with no wait as that molecule, so its rate is an upper limit. The rate includes the wait for a molecule, so it can't exceed the collisions, and methods that all reach that limit may still differ on the barrier. Tunnelling, other conformers and a weakly bound molecule's free gliding are left out, so the spread isn't the whole error. These are single steps on an ideal face, and not rates of growth.", "celsius": [150, 250, 350, 450], "gas_pressure_Pa": 10, "log10_collisions_with_a_site_per_second": [4.3, 4.3, 4.3, 4.2], "the_whole_molecule": {"vibrations": "calculated", "entropy_of_adsorption_J_per_mol_K_at_250_C_and_1_bar": -168, "desorption": {"log10_prefactor_per_second_at_250_C": 16.8, "arrhenius_activation_energy_eV_at_250_C": {"r²SCAN+rVV10": 0.98, "rev-vdW-DF2": 0.81, "optB88-vdW": 0.86, "HSE06-D3(BJ)": 1.16}, "log10_rate_constant_per_second": {"r²SCAN+rVV10": [5.2, 7.4, 8.9, 10.0], "rev-vdW-DF2": [7.2, 9.1, 10.3, 11.2], "optB88-vdW": [6.6, 8.6, 9.9, 10.8], "HSE06-D3(BJ)": [2.9, 5.6, 7.4, 8.7], "spread": [4.3, 3.5, 2.9, 2.5]}}, "log10_share_of_sites_taken_if_it_did_not_react": {"r²SCAN+rVV10": [-0.9, -3.1, -4.7, -5.8], "rev-vdW-DF2": [-2.9, -4.8, -6.1, -7.0], "optB88-vdW": [-2.3, -4.3, -5.7, -6.6], "HSE06-D3(BJ)": [0.0, -1.4, -3.2, -4.5], "spread": [2.9, 3.4, 2.9, 2.5]}}, "reactions": [{"equation": "PCl₃ → PCl₂* + Cl*", "note": "No barrier was found on the path to its product, so its rate is an upper limit.", "vibrations": "calculated", "log10_chance_that_a_colliding_molecule_reacts_before_it_leaves": {"r²SCAN+rVV10": [0.0, 0.0, 0.0, 0.0], "rev-vdW-DF2": [0.0, 0.0, 0.0, 0.0], "optB88-vdW": [0.0, 0.0, 0.0, 0.0], "HSE06-D3(BJ)": [0.0, 0.0, 0.0, 0.0], "spread": [0.0, 0.0, 0.0, 0.0]}, "log10_rate_per_site_per_second_if_it_were_the_only_reaction": {"r²SCAN+rVV10": [4.3, 4.3, 4.3, 4.2], "rev-vdW-DF2": [4.3, 4.3, 4.3, 4.2], "optB88-vdW": [4.3, 4.3, 4.3, 4.2], "HSE06-D3(BJ)": [4.3, 4.3, 4.3, 4.2], "spread": [0.0, 0.0, 0.0, 0.0]}}, {"equation": "PCl₃ → PCl* + Cl* + Cl*", "note": "No path was found, so it has no rate."}]}, "run_times": ["placing of the adsorbate's starts, by geometry alone: 3 s on 4 vCPUs (AMD EPYC).", "relaxations with a learned potential, and not DFT, 2 runs (76 atoms): 1 to 14 s each on one shared H100.", "anneals by molecular dynamics, and relaxations with a learned potential, and not DFT, 3 runs (76 atoms): 16 to 71 s each on one shared H100.", "search for poses with the learned potential PET-MAD-S 1.6.0 and D3 (76 atoms): 691 s on 16 vCPUs (AMD EPYC).", "r²SCAN+rVV10 relaxation, with the learned potential PET-MAD choosing the steps, 12 runs (72 to 76 atoms): 35 to 292 s each on 16 vCPUs (AMD EPYC, Intel Xeon).", "r²SCAN+rVV10 single point, with a search for lower electronic states, 9 runs (72 to 76 atoms): 70 to 207 s each on 16 vCPUs (AMD EPYC, Intel Xeon).", "r²SCAN+rVV10 relaxation of a molecule in the DFT code, with the learned potential PET-MAD choosing the steps (4 atoms): 43 s on 8 vCPUs (Intel Xeon).", "r²SCAN+rVV10 single point of a molecule in the DFT code, with a search for lower electronic states (4 atoms): 17 s on 8 vCPUs (AMD EPYC).", "search for the step's paths with the learned potential PET-MAD and D3(BJ) (76 atoms): 3,929 s on 16 vCPUs (AMD EPYC).", "first guesses at the step's saddles with the learned potential PET-MAD and D3(BJ) (76 atoms): 141 s on 16 vCPUs (Intel Xeon).", "searches for saddles and their ends with a learned potential, and not DFT, 3 runs (76 atoms): 25 to 410 s each on one shared H100.", "turning groups about their bonds, with no energies: 2 s on 4 vCPUs (AMD EPYC).", "checks of the proposed structures with the learned potential PET-MAD and D3(BJ) (76 atoms): 83 s on 8 vCPUs (Intel Xeon).", "r²SCAN+rVV10 search for saddles and their ends in the DFT code, with the learned potential PET-MAD choosing the steps, 2 runs (76 atoms): 172 to 2,162 s each on 32 vCPUs (AMD EPYC, Intel Xeon).", "rev-vdW-DF2 single point of a molecule in the DFT code, with a search for lower electronic states (4 atoms): 14 s on 8 vCPUs (AMD EPYC).", "optB88-vdW single point of a molecule in the DFT code, with a search for lower electronic states (4 atoms): 14 s on 8 vCPUs (AMD EPYC).", "HSE06-D3(BJ) single point of a molecule in the DFT code, with a search for lower electronic states (4 atoms): 15 s on 8 vCPUs (AMD EPYC).", "rev-vdW-DF2 single point, with a search for lower electronic states, 5 runs (72 to 76 atoms): 53 to 67 s each on 16 vCPUs (AMD EPYC).", "optB88-vdW single point, with a search for lower electronic states, 5 runs (72 to 76 atoms): 50 to 93 s each on 16 vCPUs (AMD EPYC, Intel Xeon).", "HSE06-D3(BJ) single point, with a search for lower electronic states, 5 runs (72 to 76 atoms): 183 to 267 s each on 16 vCPUs (AMD EPYC).", "r²SCAN+rVV10 search near a path's top in the DFT code, with the learned potential PET-MAD choosing the steps (76 atoms): 258 s on 16 vCPUs (AMD EPYC).", "r²SCAN+rVV10 force constants by finite differences in the DFT code, 4 runs (72 to 76 atoms): 49 to 759 s each on 16 vCPUs (AMD EPYC, Intel Xeon).", "r²SCAN+rVV10 force constants by finite differences in the DFT code (4 atoms): 127 s on 8 vCPUs (Intel Xeon)."]}